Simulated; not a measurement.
{"formula": "K2TlNpO5", "space_group": "Immm", "property": "refractive index and optical absorption", "method": {"name": "r²SCAN with spin–orbit coupling, by independent particles, with the shift that would give HSE06's gap without the coupling, and without excitons, local fields or phonons", "program": "dft", "known_error": "In our tests it missed 15 measured gaps of compounds of Tl, Pb or Bi by 0.4 eV on average, mostly too low, and eight refractive indices were 4% too high."}, "notes": ["Each transition is smeared by 0.1 eV, which limits how well an onset is placed.", "The remaining notes are on the crystal's structure and ground state.", "Where empty 5f levels set the gap, that in r²SCAN can be far narrower than a hybrid functional's, and we haven't tested it against measurement.", "With spin–orbit coupling a gap in r²SCAN is usually too narrow, so it needn't be nearer the real one than the gap without."], "caution": "Some of these results are doubtful; see the notes after them.", "values": {"refractive_index_at_long_wavelengths": 1.99, "electronic_permittivity": 3.95, "refractive_index_at_589_nm": 2.07, "refractive_index_at_589_nm_by_polarisation": {"along a": 2.08, "along b": 2.11, "along c": 2.02}, "birefringence_at_long_wavelengths": 0.059, "birefringence_at_589_nm": 0.082, "abbe_number": null, "onset_of_direct_absorption_at_1_per_μm_eV": 2.68, "onset_above_band_gap_eV": 0.33, "onset_of_direct_absorption_at_10_per_μm_eV": 3.96, "direct_absorption_at_589_nm_per_μm": 0, "efficiency_of_an_ideal_solar_cell_0.5_μm_thick_by_direct_absorption_percent": 8.0}, "structure": {"cell": {"a": 4.325, "b": 6.255, "c": 12.278}, "sites": [["K", "4i", 0, 0, 0.2744], ["Tl", "2b", 0, 0.5, 0.5], ["Np", "2d", 0.5, 0, 0.5], ["O", "2c", 0.5, 0.5, 0], ["O", "8l", 0, 0.2835, 0.1138]], "relaxed_in": "r²SCAN", "starting_structure": "a calculated one from the Alexandria database"}, "ground_state": {"method": "r²SCAN", "program": "dft", "energy_above_hull_meV_per_atom": 98, "magnetic_order": "none"}, "notes_on_the_results": {"notes": ["Every transition is moved up by 1.61 eV, which without the coupling would make the least direct gap 2.85 eV, as in HSE06. The coupling narrows r²SCAN's least direct gap by 0.32 eV, to 0.93 eV, which the shift makes 2.54 eV. It narrows r²SCAN's band gap by 0.40 eV, and the same change turns the 2.75 eV in HSE06 into 2.35 eV.", "Some polarisation reaches 1 per μm at 2.62 eV, and at 3.26 eV all of them do, a spread of 0.64 eV. By axis, it is first reached at 2.62 eV along a, 2.65 eV along b and 3.26 eV along c.", "Up to 10 eV, the mean ε₂, smoothed by 0.1 eV, has 6 peaks, of which the lowest in energy and the most prominent are 0.60 at 3.4 eV, 4.3 at 6.9 eV, 6.1 at 8.4 eV and 4.8 at 9.6 eV.", "The mean index rises by 0.0943 from 656 to 486 nm, for an Abbe number of 11.4, which doesn't count, since the crystal absorbs at or near those wavelengths.", "Sunlight (AM1.5G) offers 8.1 mA/cm² above the band gap of 2.35 eV, of which a film 500 nm thick on a mirror, with no reflection at its front, absorbs 4.3 by direct transitions. With only the radiative loss of a perfect absorber with that gap, a film's efficiency would be 8.0%. That is as uncertain as the absorption near the edge.", "Without the coupling, by the same functional and shift, absorption would reach 1 per μm at 3.16 eV, which is 0.41 eV above its band gap of 2.75 eV; the index at 589 nm would be 2.06; the Abbe number would be 16.7; a film's efficiency would be 2.8%.", "With an empty 5f shell, the real absorption can begin far under HSE06's gap. UO₃'s begins about 1 eV under it (Wei et al., Chem. Sci. 16, 6744, 2025), and uranyl salts absorb from 2.5 eV (Skrodzki et al., Sci. Rep. 8, 11629, 2018), though our HSE06 gives UO₂F₂ a gap of 5.0 eV. The shift exceeds the unshifted direct gap with the coupling, so the strength of the absorption near the edge is uncertain. r²SCAN misplaces the f levels of Np, so the transitions from or to them are unreliable."]}, "run_times": {"this_property": ["r²SCAN single point, 2 runs (9 atoms): 15 s (72 k-points) and 25 s (243 k-points) on 4 vCPUs (Intel Xeon).", "HSE06 single point with band energies (9 atoms, 135 k-points, bands at 6 k-points): 2.0 min on 16 vCPUs (Intel Xeon).", "r²SCAN+SOC single point with band energies (9 atoms, 72 k-points, with a search for the band edges over many further k-points): 68 s on 16 vCPUs (Intel Xeon).", "r²SCAN+SOC single point with independent-particle optics (9 atoms, 243 k-points, 6,561-point k-mesh for the optics, 92 empty bands): 20 min on 32 vCPUs (Intel Xeon).", "r²SCAN single point with independent-particle optics (9 atoms, 243 k-points, 6,561-point k-mesh for the optics, 46 empty bands): 2.4 min on 16 vCPUs (Intel Xeon).", "r²SCAN single point with independent-particle optics (9 atoms, 120 k-points, 46 empty bands, k·p interpolation between the k-points): 6.7 min on 4 vCPUs (Intel Xeon).", "Together these used 13 vCPU-hours."]}}